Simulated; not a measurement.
{"formula": "Na5Hf2F13", "space_group": "C2/m", "property": "electronic permittivity and Born charges", "method": {"name": "HSE06 perturbation theory, with the ions held, on the structure from r²SCAN", "program": "dft", "known_error": "In our tests of HSE06 on 19 crystals without moments, the electronic permittivity was typically 2% from the measured one, and at worst 35% too low."}, "notes": ["The indices and the reflectance, at normal incidence, hold well below the gap and above the vibrations, and the polarisability is by Clausius and Mossotti's relation. A single permittivity is a mean over directions, and the single index and the reflectance follow from the mean electronic permittivity. The principal indices are listed lowest first, and the birefringence is their spread.", "Tensors have x along a and y in the plane of a and b, and a Born tensor is that of the atom at its site's listed position, with a row for each direction of the field. An element's sites are numbered in the structure's order.", "The structure's stability wasn't tested in HSE06.", "The values leave out spin–orbit coupling.", "The remaining notes are on the crystal's structure and ground state.", "The gap of a halide in r²SCAN is typically 25 to 35% too narrow, by our tests."], "structure": {"cell": {"a": 11.526, "b": 5.476, "c": 8.376, "beta": 97.25}, "sites": [["Na", "2a", 0, 0, 0], ["Na", "4i", 0.164, 0, 0.4278], ["Na", "4i", 0.2777, 0, 0.8456], ["Hf", "4i", 0.4268, 0, 0.2558], ["F", "2d", 0, 0.5, 0.5], ["F", "8j", 0.0619, 0.2618, 0.2498], ["F", "8j", 0.1337, 0.2741, 0.9303], ["F", "8j", 0.1814, 0.2624, 0.6429]], "relaxed_in": "r²SCAN", "starting_structure": "a measured one from the Crystallography Open Database"}, "values": {"electronic_permittivity": 1.96, "refractive_index": 1.4, "principal_refractive_indices": [1.396, 1.402, 1.405], "birefringence": 0.008, "reflectance_below_the_gap": 0.028, "electronic_polarisability_Å3_per_formula_unit": 15.2, "electronic_permittivity_tensor": [[1.95, 0, 0], [0, 1.97, 0], [0, 0, 1.97]], "born_charges_e": [{"site": "Na1", "mean": 1.09, "tensor": [[0.93, 0, -0.13], [0, 1.23, 0], [-0.15, 0, 1.1]]}, {"site": "Na2", "mean": 1.11, "tensor": [[1.12, 0, 0.01], [0, 1.13, 0], [-0.01, 0, 1.08]]}, {"site": "Na3", "mean": 1.1, "tensor": [[1.2, 0, 0.05], [0, 1.04, 0], [0.08, 0, 1.06]]}, {"site": "Hf", "mean": 4.23, "tensor": [[4.05, 0, 0.07], [0, 4.24, 0], [0.07, 0, 4.39]]}, {"site": "F1", "mean": -1.22, "tensor": [[-0.76, 0, -0.51], [0, -0.56, 0], [-0.48, 0, -2.32]]}, {"site": "F2", "mean": -1.07, "tensor": [[-1.27, 0.41, -0.02], [0.47, -1.15, 0.01], [0.05, -0.04, -0.78]]}, {"site": "F3", "mean": -1.04, "tensor": [[-0.79, 0.13, -0.14], [0.15, -1.07, 0.37], [-0.17, 0.4, -1.25]]}, {"site": "F4", "mean": -1.08, "tensor": [[-1.16, 0.36, 0.25], [0.41, -1.15, -0.24], [0.21, -0.17, -0.92]]}]}, "ground_state": {"method": "r²SCAN", "program": "dft", "energy_above_hull_meV_per_atom": 0, "magnetic_order": "none"}, "run_times": {"this_property": ["HSE06 single point (20 atoms, 15 k-points): 12 s on 16 vCPUs (AMD EPYC).", "HSE06 DFPT permittivity and Born charges with their ground state (20 atoms, 15 k-points, further k-points of its own for the field's response): 64 s on 16 vCPUs (AMD EPYC).", "Together these used 20 vCPU-minutes."]}}